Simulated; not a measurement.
{"formula": "CrSnO4", "space_group": "I-4m2", "property": "band gap", "method": {"name": "HSE06, without phonons or spin–orbit coupling", "program": "dft", "known_error": "In our tests HSE06 and r²SCAN disagreed on which magnets are half-metals, as on Co₂MnSi and Co₂FeSi, and we have no test of one spin's gap against measurement."}, "notes": ["HSE06 exaggerates a metal's splitting of the spins, and can make a half-metal of one that really has no such gap, or no moments.", "The calculation keeps the crystal's symmetry, so it could miss a gap that needs orbitals or charges to order, or atoms to pair.", "The remaining notes are on the crystal's structure and ground state.", "r²SCAN+U can choose the wrong magnetic order, or give one to a crystal that really has none."], "caution": "The crystal's structure or ground state is in some doubt; see the notes after the results.", "structure": {"cell": {"a": 3.8, "c": 10.064}, "sites": [["Cr", "2a", 0, 0, 0], ["Sn", "2c", 0, 0.5, 0.25], ["O", "4e", 0, 0, 0.1927], ["O", "4f", 0, 0.5, 0.035]], "relaxed_in": "r²SCAN+U (U = 1 eV on Cr)", "starting_structure": "a calculated one from the Alexandria database"}, "values": {"band_gap_eV": 0.0, "gap_of_one_spin_eV": 3.55, "sizes_of_the_largest_moments_within_atomic_spheres_μB": {"Cr": 1.86, "O": 0.13}}, "ground_state": {"method": "r²SCAN+U", "program": "dft", "energy_above_hull_meV_per_atom": 162, "band_gap_eV": 0.0, "band_gap_with_spin_orbit_eV": 0.0, "magnetic_order": "ferromagnetic", "kind_of_order_is_decided_in_this_method": false}, "notes_on_the_results": {"notes": ["The bands touch, cross or nearly do, so any gap is under 0.05 eV.", "The band edges aren't followed once the gap has closed, so how far the bands overlap or have crossed is unknown.", "It is a half-metal in HSE06: the minority spin has a gap of 3.55 eV, with the Fermi level about 1.0 eV above the gap's lower edge.", "In r²SCAN+U it is a half-metal too.", "The remaining notes are on the crystal's structure and ground state.", "Another structure of this formula, one from Alexandria in space group P2_1/c, lies 93 meV per atom below the crystal.", "The magnetic order is undecided, since the lowest states are too close to rank with confidence.", "The Cr ions lie on a symmetry axis and, by a rough count from the net moment, may have their d level partly filled, and no run started from a Jahn–Teller distortion that alternates from ion to ion. So r²SCAN+U could have missed a gap that needs such a distortion, or an order of the orbitals or charges.", "The crystal comes out as a metal with its U, which suits insulators: a U favours moments, and an order of charges or orbitals that would open a gap can be missed."]}, "run_times": {"this_property": ["HSE06 single point with band energies, 2 runs (6 atoms, 243 k-points, bands at 7 k-points, spin-polarised): 31 to 37 s each on 16 vCPUs (AMD EPYC).", "PBEsol+U single point, 6 runs (6 atoms, 32 k-points, spin-polarised): 5 to 6 s each on 4 vCPUs (AMD EPYC), summing to 34 s.", "PBEsol+U search for the lowest filling of the orbitals (6 atoms, 32 k-points, spin-polarised, light settings): 10 s on 4 vCPUs (AMD EPYC).", "Together these used 21 vCPU-minutes."]}}